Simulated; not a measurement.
{"formula": "SrCuCoF6", "space_group": "C2", "property": "electronic permittivity and Born charges", "method": {"name": "HSE06 perturbation theory, with the ions held, on the structure from r²SCAN+U (U = 2.3 eV on Co), in its magnetic order", "program": "dft", "known_error": "In our tests of HSE06 on 15 magnetic insulators, beside four in which it gave no value or didn't finish, the electronic permittivity was typically 6% from the measured one, and no crystal's mean error was much over 10%, except in two compounds of Eu, whose values were 20 and 51% too high."}, "notes": ["The indices and the reflectance, at normal incidence, hold well below the gap and above the vibrations, and the polarisability is by Clausius and Mossotti's relation. A single permittivity is a mean over directions, and the single index and the reflectance follow from the mean electronic permittivity. The principal indices are listed lowest first, and the birefringence is their spread.", "Tensors have x along a and y in the plane of a and b, and a Born tensor is that of the atom at its site's listed position, with a row for each direction of the field. An element's sites are numbered in the structure's order.", "The structure's stability wasn't tested in HSE06.", "The remaining notes are on the crystal's structure and ground state.", "r²SCAN+U can choose the wrong magnetic order, or give one to a crystal that really has none."], "caution": "Some of these results are doubtful; see the notes after them.", "values": {"electronic_permittivity": 2.17, "refractive_index": 1.47, "principal_refractive_indices": [1.446, 1.48, 1.493], "birefringence": 0.047, "reflectance_below_the_gap": 0.037, "electronic_polarisability_Å3_per_formula_unit": 8.59, "electronic_permittivity_tensor": [[2.18, 0, 0.03], [0, 2.23, 0], [0.03, 0, 2.1]], "born_charges_e": [{"site": "Sr", "mean": 2.5, "tensor": [[2.33, 0, 0.03], [0, 2.44, 0], [-0.02, 0, 2.73]]}, {"site": "Cu", "mean": 2.05, "tensor": [[2.12, 0, 0.15], [0, 2.29, 0], [0.14, 0, 1.73]]}, {"site": "Co", "mean": 2.11, "tensor": [[2.21, 0, 0.02], [0, 2.26, 0], [0.08, 0, 1.85]]}, {"site": "F1", "mean": -1.09, "tensor": [[-0.97, -0.05, -0.34], [-0.04, -1.28, -0.07], [-0.38, -0.06, -1.01]]}, {"site": "F2", "mean": -1.15, "tensor": [[-1.14, -0.06, 0.11], [-0.05, -1.17, -0.34], [0.12, -0.36, -1.14]]}, {"site": "F3", "mean": -1.09, "tensor": [[-1.22, 0.15, 0.13], [0.12, -1.05, 0.34], [0.16, 0.33, -1.0]]}]}, "structure": {"cell": {"a": 5.507, "b": 8.934, "c": 5.215, "beta": 92.59}, "sites": [["Sr", "2a", 0, 0, 0], ["Cu", "2b", 0, 0.3243, 0.5], ["Co", "2b", 0, 0.6647, 0.5], ["F", "4c", 0.1437, 0.4845, 0.7025], ["F", "4c", 0.1693, 0.8066, 0.7412], ["F", "4c", 0.178, 0.1738, 0.6942]], "relaxed_in": "r²SCAN+U (U = 2.3 eV on Co)", "starting_structure": "a calculated one from the Alexandria database"}, "ground_state": {"method": "r²SCAN+U", "program": "dft", "energy_above_hull_meV_per_atom": 47, "magnetic_order": "antiferromagnetic"}, "notes_on_the_results": {"notes": ["Where the gap without exact exchange is narrow or closed, as it is here, HSE06's electronic permittivity can be far off.", "The remaining notes are on the crystal's structure and ground state.", "The crystal's relaxation began in space group P312 with 9 atoms in the primitive cell, and didn't keep that symmetry.", "The crystal has moments on Cu, which has no U, and in our tests on such compounds the gap in r²SCAN+U was typically a third of HSE06's."]}, "run_times": {"this_property": ["HSE06 single point (18 atoms, 36 k-points, spin-polarised): 10 min on 16 vCPUs (AMD EPYC).", "HSE06 DFPT permittivity and Born charges with their ground state (18 atoms, 36 k-points, further k-points of its own for the field's response, spin-polarised): 5.0 min on 32 vCPUs (AMD EPYC).", "Together these used 5.3 vCPU-hours."]}}